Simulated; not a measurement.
{"formula": "K2NaScBr6", "space_group": "P2_1/c", "property": "Bader charges", "method": {"name": "r²SCAN+rVV10, with Bader's analysis of the density", "program": "our DFT code", "known_error": "In our tests on over 100 crystals, our DFT code's and VASP's mean charges of an element differed by 0.01 e in the median, and by about 0.3 e at most, in perchlorates, where our DFT code's match a calculation with all the electrons."}, "notes": ["A Bader charge is not an oxidation state: in a salt it's usually smaller, and in an alloy it also counts how the atoms share the space.", "Our own script averages the atoms' charges, and gives any maximum of the density on a bond between two like atoms of a non-metal or metalloid to those atoms.", "The remaining notes are on the crystal's structure and ground state.", "The gap of a halide in r²SCAN+rVV10 is typically 25 to 35% too narrow, by our tests."], "values": {"mean_charges_e": {"K": 0.86, "Na": 0.87, "Sc": 1.94, "Br": -0.75}, "mean_basin_volumes_Å3": {"K": 21.7, "Na": 9.3, "Sc": 10.3, "Br": 40.0}}, "structure": {"cell": {"a": 7.322, "b": 7.793, "c": 12.869, "beta": 124.26}, "sites": [["K", "4e", 0.2215, 0.0816, 0.7508], ["Na", "2a", 0, 0, 0], ["Sc", "2d", 0.5, 0, 0.5], ["Br", "4e", 0.1544, 0.1822, 0.4527], ["Br", "4e", 0.2759, 0.7094, 0.4532], ["Br", "4e", 0.3578, 0.0179, 0.2607]], "relaxed_in": "r²SCAN+rVV10", "starting_structure": "a calculated one from the Open Quantum Materials Database"}, "ground_state": {"method": "r²SCAN+rVV10", "program": "our DFT code", "energy_above_hull_meV_per_atom": 0, "magnetic_order": "none"}, "notes_on_the_results": {"notes": ["The remaining notes are on the crystal's structure and ground state.", "An estimate puts this formula's other structure higher. It rests on a stored DFT result in our DFT code's r²SCAN, shifted by a fit to the scale of our DFT code's r²SCAN+rVV10. Only the shift depends on a structure that a learned potential relaxed."]}, "run_times": {"this_property": ["Our DFT code, r²SCAN+rVV10 single point with Bader charges (20 atoms, 72 k-points): 22 s on 16 vCPUs (Intel Xeon)."]}}